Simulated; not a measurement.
{"formula": "EuHP4O12", "space_group": "P-1", "property": "Mössbauer parameters", "of": {"nucleus": "151Eu"}, "method": {"name": "r²SCAN", "program": "dft", "known_error": "In our tests its isomer shifts missed 26 measured ones by 1.3 mm/s on average, of a range of 14."}, "notes": ["The parameters are for atoms at rest. Velocities are for the γ ray of 21.54 keV. The coupling is eQVzz, for the ground level's tabulated quadrupole moment Q of +903 mb (Stone, IAEA, INDC(NDS)-0833, 2021).", "The isomer shift is against EuF₃, from the density at the nucleus by a straight line that is fitted to the measured shifts of 26 sites. It spreads the shifts of Eu(II) about half as widely again as they are measured. For Eu(III) it has held only in oxides and a fluoride. Beside Cl and Br, r²SCAN left that ion partly divalent, and its shift 4 mm/s too low. We haven't compared this nucleus's calculated couplings with measured ones.", "Spin–orbit coupling is left out, which can move the gradients at and beside Eu. In our tests it moved some heavy elements' by next to nothing, and Bi's in Bi₂Se₃ by over half.", "The gradients are those of the magnetic state, whose order, uneven filling of the orbitals or slight distortion can give a site a gradient or an asymmetry that the structure's symmetry forbids.", "The line was fitted to shifts from −13.6 to +0.8 mm/s, so one outside that range may be further off.", "The remaining notes are on the crystal's structure and ground state.", "r²SCAN puts Eu's filled 4f levels too high, which narrows the gap of a compound of divalent Eu or closes it, and its volume can be 5% too small. It also binds trivalent Eu too weakly, by about 0.6 eV for each Eu atom beyond its usual error, in our test against measurement.", "Beside the open 4f shell of trivalent Ce, Eu or Yb, the gap in r²SCAN usually opens at the 4f levels, and was 4 to 8 times too narrow in our tests on five oxides.", "r²SCAN can choose the wrong magnetic order, or give one to a crystal that really has none."], "caution": "The crystal's structure or ground state is in some doubt; see the notes after the results.", "values": {"sites": {"Eu": {"isomer_shift_mm_per_s": 1.6, "quadrupole_coupling_mm_per_s": null}}}, "structure": {"cell": {"a": 7.187, "b": 8.881, "c": 8.571, "alpha": 99.23, "beta": 106.48, "gamma": 112.24}, "sites": [["Eu", "2i", 0.095, 0.2599, 0.2652], ["H", "2i", 0.4903, 0.75, 0.86], ["P", "2i", 0.0702, 0.6568, 0.3792], ["P", "2i", 0.2097, 0.8935, 0.187], ["P", "2i", 0.3859, 0.4184, 0.7131], ["P", "2i", 0.424, 0.1511, 0.8703], ["O", "2i", 0.0567, 0.7609, 0.0209], ["O", "2i", 0.096, 0.6965, 0.5617], ["O", "2i", 0.1644, 0.5497, 0.3135], ["O", "2i", 0.1621, 0.8373, 0.3437], ["O", "2i", 0.1817, 0.4288, 0.7436], ["O", "2i", 0.1932, 0.0262, 0.8012], ["O", "2i", 0.2346, 0.0699, 0.2108], ["O", "2i", 0.3194, 0.3033, 0.5403], ["O", "2i", 0.4413, 0.4025, 0.2319], ["O", "2i", 0.4462, 0.8125, 0.9383], ["O", "2i", 0.4495, 0.9056, 0.228], ["O", "2i", 0.4615, 0.3344, 0.8558]], "relaxed_in": "r²SCAN", "starting_structure": "a measured one from the Crystallography Open Database"}, "ground_state": {"method": "r²SCAN", "program": "dft", "energy_above_hull_meV_per_atom": 0, "magnetic_order": "ferromagnetic", "kind_of_order_is_decided_in_this_method": false}, "notes_on_the_results": {"notes": ["At Eu the calculation gives a quadrupole coupling eQVzz of ±9.68 mm/s, from Vzz = ±7.70 and η = 1.00, with Vzz in 10²¹ V/m².", "No quadrupole coupling is given as a value, since the f shell isn't half full, and this calculation can't be relied on for which of its orbitals are filled.", "No hyperfine field is given, since in our tests at Eu and Gd its contact part was 3 to 8 times the whole measured field.", "The remaining notes are on the crystal's structure and ground state.", "Its Eu has a moment of about 6 μB, which marks it as trivalent, or nearly so. The real trivalent ion has no moment in its ground state, since its orbital moment, which is left out here, cancels its spin. r²SCAN also puts its one empty majority-spin 4f level at or just above the Fermi level, which closes any real gap or makes it far too narrow.", "The magnetic order is undecided, since the lowest states are too close to rank with confidence."]}, "run_times": {"this_property": ["r²SCAN single point with electric field gradients (36 atoms, 96 k-points, spin-polarised): 2.2 min on 16 vCPUs (AMD EPYC)."]}}